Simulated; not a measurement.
{"formula": "LaMg8Sb6", "space_group": "R-3", "property": "electric field gradients and quadrupole couplings", "method": {"name": "r²SCAN+rVV10", "program": "dft", "known_error": "In our tests on 74 crystals, 83 quadrupole couplings of various elements lay typically 10% from the measured ones, and within 25% four times in five, though small ones can be far off."}, "notes": ["The gradients are for atoms at rest. Vzz is the tensor's principal value of largest size. A coupling is the size of eQVzz/h, for the isotope's tabulated quadrupole moment Q (Stone, IAEA, INDC(NDS)-0833, 2021). A site's number counts its element's sites in the structure's order.", "Spin–orbit coupling is left out, which can move the gradients at and beside Sb. In our tests it moved some heavy elements' by next to nothing, and Bi's in Bi₂Se₃ by over half."], "caution": "Some of these results are doubtful; see the notes after them.", "structure": {"cell": {"a": 8.058, "c": 21.81}, "sites": [["La", "3a", 0, 0, 0], ["Mg", "6c", 0, 0, 0.3331], ["Mg", "18f", 0.0027, 0.3305, 0.1213], ["Sb", "18f", 0.0022, 0.3436, 0.9218]], "relaxed_in": "r²SCAN+rVV10", "starting_structure": "a calculated one from the Alexandria database"}, "values": {"sites": {"La": {"Vzz_1e21_V_per_m2": 3.19, "asymmetry": 0.0, "isotope": "139La", "quadrupole_coupling_size_MHz": 15.9, "highest_NQR_line_MHz": 3.4}, "Mg1": {"Vzz_1e21_V_per_m2": -0.02}, "Mg2": {"Vzz_1e21_V_per_m2": -0.23, "asymmetry": 0.6, "isotope": "25Mg", "quadrupole_coupling_size_MHz": 1.09, "highest_NQR_line_MHz": 0.307}, "Sb": {"Vzz_1e21_V_per_m2": -7.84, "asymmetry": 0.17, "Vzz_axis": "at 13° to its shortest bond (to Mg)", "isotope": "121Sb", "quadrupole_coupling_size_MHz": 103, "highest_NQR_line_MHz": 30.7}}}, "ground_state": {"method": "r²SCAN+rVV10", "program": "dft", "energy_above_hull_meV_per_atom": 21, "magnetic_order": "none"}, "notes_on_the_results": {"notes": ["By Löwdin's projections, Sb's p orbital along the axis of Vzz holds 1.57 electrons, and the two across it 1.60 each on average. These counts move charge from anions to cations, so they compare only between sites with like neighbours, and to about 0.03 electron. In our tests an imbalance of under 0.2 electron followed the gradient poorly.", "At La, Mg1 and Mg2, a coarser mesh of k-points may change the gradient by up to a quarter, or by 0.04 × 10²¹ V/m² where it is small.", "At Mg1 the asymmetry comes out as 0.00, and 25Mg's coupling and highest NQR line as 0.118 and 0.035 MHz. Only Vzz is given as a value, and it shows only that the gradient is near zero, since in a metal so small a one may be mostly the k-mesh's noise.", "The remaining notes are on the crystal's structure and ground state.", "The ground state's Fermi level lies about 0.5 eV above a gap of about 0.5 eV, with 1 electron between them for every 15 atoms."]}, "run_times": {"this_property": ["r²SCAN+rVV10 single point with electric field gradients, 2 runs (15 atoms): 16 s (6×6×6 k-mesh) and 20 s (448 k-points) on 16 vCPUs (AMD EPYC).", "r²SCAN+rVV10 single point (15 atoms, 6×6×6 k-mesh): 25 s on 16 vCPUs (AMD EPYC).", "Together these used 16 vCPU-minutes."]}}